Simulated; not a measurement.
{"formula": "Hf4ZnGa3", "space_group": "Pmm2", "property": "electric field gradients and quadrupole couplings", "method": {"name": "r²SCAN", "program": "dft", "known_error": "In our tests on 74 crystals, 83 quadrupole couplings of various elements lay typically 10% from the measured ones, and within 25% four times in five, though small ones can be far off."}, "notes": ["The gradients are for atoms at rest. Vzz is the tensor's principal value of largest size. A coupling is the size of eQVzz/h, for the isotope's tabulated quadrupole moment Q (Stone, IAEA, INDC(NDS)-0833, 2021). A site's number counts its element's sites in the structure's order.", "Spin–orbit coupling is left out, which can move the gradients at and beside Hf. In our tests it moved some heavy elements' by next to nothing, and Bi's in Bi₂Se₃ by over half."], "caution": "Some of these results are doubtful; see the notes after them.", "structure": {"cell": {"a": 3.756, "b": 3.897, "c": 10.077}, "sites": [["Hf", "1a", 0, 0, 0], ["Hf", "1b", 0, 0.5, 0.5007], ["Hf", "1c", 0.5, 0, 0.2882], ["Hf", "1d", 0.5, 0.5, 0.7877], ["Zn", "1a", 0, 0, 0.7244], ["Ga", "1b", 0, 0.5, 0.2258], ["Ga", "1c", 0.5, 0, 0.5643], ["Ga", "1d", 0.5, 0.5, 0.0631]], "relaxed_in": "r²SCAN", "starting_structure": "a calculated one from the Alexandria database"}, "values": {"sites": {"Hf1": {"Vzz_1e21_V_per_m2": -6.44, "asymmetry": 0.78, "isotope": "177Hf", "quadrupole_coupling_size_MHz": 525, "highest_NQR_line_MHz": 105}, "Hf2": {"Vzz_1e21_V_per_m2": -4.93, "asymmetry": 0.54, "isotope": "177Hf", "quadrupole_coupling_size_MHz": 402, "highest_NQR_line_MHz": 83.5}, "Hf3": {"Vzz_1e21_V_per_m2": -5.21, "asymmetry": 0.95, "isotope": "177Hf", "quadrupole_coupling_size_MHz": 425, "highest_NQR_line_MHz": 82.3}, "Hf4": {"Vzz_1e21_V_per_m2": 4.32, "asymmetry": 0.13, "isotope": "177Hf", "quadrupole_coupling_size_MHz": 352, "highest_NQR_line_MHz": 75.4}, "Zn": {"Vzz_1e21_V_per_m2": 2.48, "asymmetry": 0.06, "isotope": "67Zn", "quadrupole_coupling_size_MHz": 7.3, "highest_NQR_line_MHz": 2.19}, "Ga1": {"Vzz_1e21_V_per_m2": -2.63, "asymmetry": 0.74, "Vzz_axis": "along b", "isotope": "69Ga", "quadrupole_coupling_size_MHz": 10.9, "highest_NQR_line_MHz": 5.91}, "Ga2": {"Vzz_1e21_V_per_m2": 2.38, "asymmetry": 0.86, "Vzz_axis": "along a", "isotope": "69Ga", "quadrupole_coupling_size_MHz": 9.85, "highest_NQR_line_MHz": 5.5}, "Ga3": {"Vzz_1e21_V_per_m2": -2.8, "asymmetry": 0.75, "Vzz_axis": "along b", "isotope": "69Ga", "quadrupole_coupling_size_MHz": 11.6, "highest_NQR_line_MHz": 6.31}}}, "ground_state": {"method": "r²SCAN", "program": "dft", "energy_above_hull_meV_per_atom": 26, "magnetic_order": "none"}, "notes_on_the_results": {"notes": ["By Löwdin's projections, Ga1's p orbital along the axis of Vzz holds 0.93 electrons, and the two across it 0.84 each on average; Ga2's p orbital along the axis of Vzz holds 0.94 electrons, and the two across it 1.00 each on average; Ga3's p orbital along the axis of Vzz holds 0.93 electrons, and the two across it 0.85 each on average. These counts move charge from anions to cations, so they compare only between sites with like neighbours, and to about 0.03 electron. In our tests an imbalance of under 0.2 electron followed the gradient poorly.", "At Hf1, Hf2, Hf3, Hf4 and Zn, a coarser mesh of k-points may change the gradient by up to a quarter, or by 0.04 × 10²¹ V/m² where it is small.", "Where the asymmetry is near 1, Vzz's sign and axis say little."]}, "run_times": {"this_property": ["r²SCAN single point with electric field gradients, 2 runs (8 atoms): 35 s (1,300 k-points) and 61 s (2,700 k-points) on 16 vCPUs (AMD EPYC).", "r²SCAN single point (8 atoms, 616 k-points): 80 s on 4 vCPUs (AMD EPYC).", "Together these used 31 vCPU-minutes."]}}